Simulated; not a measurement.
{"formula": "K4I2O9", "space_group": "P6_3/mmc", "property": "effective masses", "method": {"name": "r²SCAN without spin–orbit coupling or phonons, as the bare bands' conductivity masses, averaged over each edge's carriers at 300 K", "program": "The DFT code and BoltzTraP2 26.3.1", "known_error": "We have no test on bands as narrow as its holes', whose masses depend strongly on the functional, and whose real carriers often hop as small polarons, while in our tests the electrons' masses of 12 semiconductors were 8% off HSE06's."}, "notes": ["A carrier's mass is the harmonic mean over directions.", "The distance to the next band is the least at one k-point, among the states within 0.1 eV of the edge.", "A density-of-states mass gives the effective density of states at 300 K, and can lie under the conductivity mass where a band isn't parabolic.", "Values are capped at 50 mₑ. A heavier mass is only rough, and the interpolation's noise can make it far too light.", "The remaining notes are on the crystal's structure and ground state.", "The gap in r²SCAN is typically 20 to 30% too narrow, by our tests."], "structure": {"cell": {"a": 6.102, "c": 15.942}, "sites": [["K", "2a", 0, 0, 0], ["K", "2b", 0, 0, 0.25], ["K", "4f", "1/3", "2/3", 0.1104], ["I", "4f", "1/3", "2/3", 0.6595], ["O", "6h", 0.5315, 0.063, 0.25], ["O", "12k", 0.1828, 0.3656, 0.6066]], "relaxed_in": "r²SCAN", "starting_structure": "a measured one from the Crystallography Open Database"}, "values": {"electron_mass_mₑ": 0.75, "electron_masses_by_direction_mₑ": {"in the ab plane": 0.79, "along c": 0.7}, "electron_density_of_states_mass_mₑ": 0.73, "effective_density_of_conduction_states_at_300_K_per_cm3": 1.6e+19, "conduction_bottom_at": "Γ", "distance_to_the_next_conduction_band_eV": 0.21, "hole_mass_mₑ": 6.9, "hole_masses_by_direction_mₑ": {"in the ab plane": 4.8, "along c": "over 50"}, "hole_density_of_states_mass_mₑ": 6.0, "effective_density_of_valence_states_at_300_K_per_cm3": 3.7e+20, "valence_top_at": "Γ", "distance_to_the_next_valence_band_eV": 0.0}, "ground_state": {"method": "r²SCAN", "program": "dft", "energy_above_hull_meV_per_atom": 0, "magnetic_order": "none"}, "notes_on_the_results": {"notes": ["Holes, whose edge lies at Γ: 4.81 mₑ in the ab plane and 60 along c, with a harmonic mean of 6.94. Their density-of-states mass, with all bands and valleys, is 6.00 mₑ. At the edge's own wavevector, the next band lies 0.02 eV lower. Among the states within 0.1 eV of the edge, that vertical distance falls to zero."]}, "run_times": {"this_property": ["r²SCAN single point with band energies, 6 runs (30 atoms, 32 k-points): from 10 s (bands at 16 k-points) to 57 s (bands at 320 k-points) on 16 vCPUs (AMD EPYC), summing to 2.7 min.", "BoltzTraP2, band interpolation and Boltzmann transport (30 atoms, 11 bands, 98 irreducible k-points): 11 s on 4 vCPUs (Intel Xeon).", "Together these used 44 vCPU-minutes."]}}